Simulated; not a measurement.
{"formula": "Ca3RuIn3Sn2", "space_group": "P-62m", "property": "Mössbauer parameters", "of": {"nucleus": "99Ru"}, "method": {"name": "r²SCAN", "program": "dft", "known_error": "In our tests its isomer shifts missed 11 measured ones by 0.06 mm/s on average, of a range of 1.9."}, "notes": ["The parameters are for atoms at rest. Velocities are for the γ ray of 89.4 keV. The coupling is eQVzz, for the excited level's tabulated quadrupole moment Q of +231 mb (Stone, IAEA, INDC(NDS)-0833, 2021).", "The hyperfine field rests on the calculated magnetic order, leaves out its orbital and dipolar parts, which can be as large, and isn't given as a value. In our tests on two oxides, with parallel spins, it was 0.9 and 2.9 times the measured one.", "The isomer shift is against Ru metal, from the density at the nucleus by a straight line that is fitted to the measured shifts of 11 sites. Four of those are complex ions, which we calculated in salts of our own choice. We haven't compared this nucleus's calculated couplings with measured ones.", "Spin–orbit coupling is left out, which can move the gradients at and beside In and Sn. In our tests it moved some heavy elements' by next to nothing, and Bi's in Bi₂Se₃ by over half.", "The gradients are those of the magnetic state, whose order, uneven filling of the orbitals or slight distortion can give a site a gradient or an asymmetry that the structure's symmetry forbids.", "The remaining notes are on the crystal's structure and ground state.", "The magnetic orders were compared without spin–orbit coupling, which is strong on Ru, and can change which is lowest."], "caution": "Some of these results are doubtful; see the notes after them.", "values": {"sites": {"Ru": {"isomer_shift_mm_per_s": -0.48, "quadrupole_coupling_mm_per_s": 0.07, "Vzz_1e21_V_per_m2": 0.92, "asymmetry": 0.02, "Vzz_axis": "along c", "contact_hyperfine_field_T": null}}}, "structure": {"cell": {"a": 7.8, "c": 4.302}, "sites": [["Ca", "3f", 0.3948, 0, 0], ["Ru", "1a", 0, 0, 0], ["In", "3g", 0.7658, 0, 0.5], ["Sn", "2d", "1/3", "2/3", 0.5]], "relaxed_in": "r²SCAN", "starting_structure": "a calculated one from the Alexandria database"}, "ground_state": {"method": "r²SCAN", "program": "dft", "energy_above_hull_meV_per_atom": 98, "magnetic_order": "antiferromagnetic", "kind_of_order_is_decided_in_this_method": false}, "notes_on_the_results": {"notes": ["At Ru, a coarser mesh of k-points changes the quadrupole coupling by 0.01 mm/s.", "At Ru the calculation gives a contact hyperfine field of size 2.1 T.", "By Löwdin's projections, Ru's d orbitals hold 7.64 electrons, and dxy + dx²−y² − (dxz + dyz)/2 − dz² is +0.02, with z along the axis of Vzz. These counts move charge from anions to cations, so they compare only between sites with like neighbours, and to about 0.03 electron. A positive imbalance makes Vzz more positive, but uneven p orbitals, which aren't counted, often outweigh it.", "The remaining notes are on the crystal's structure and ground state.", "The magnetic order is undecided, since the lowest states are too close to rank with confidence. DFT often gives a metal weak moments that the real one lacks, so this one's may not be real."]}, "run_times": {"this_property": ["r²SCAN single point with electric field gradients, 2 runs (18 atoms, spin-polarised): 85 s (210 k-points) and 2.5 min (416 k-points) on 16 vCPUs (AMD EPYC).", "r²SCAN single point (18 atoms, 288 k-points, spin-polarised): 3.7 min on 16 vCPUs (AMD EPYC).", "Together these used 2.0 vCPU-hours."]}}